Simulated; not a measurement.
{"step": "CNH2* → CNH* + H*", "face": "HfN(100)", "about": "Part of a network of reactions for the thermal atomic layer deposition of HfN on itself. The slab was cut from the crystal at rev-vdW-DF2's lattice (a = 4.529 Å), and is 6.9 Å thick, with its lowest 50% of atoms held and Hf and N outermost. In rev-vdW-DF2 it had the lowest surface energy of 6 endings with the film's own formula, of 6 low-index faces that aren't polar, each in its smallest cell. In rev-vdW-DF2's tests of this slab with Cl, CO and an adatom, a finer k-mesh than the energies' moved an energy of adsorption by up to 0.02 eV (1.1%), a wider cell (where the site was the same) by 0.01 eV (0.6%), and more held layers by 0.07 eV (3.0%), where the percentages are of those energies' mean size. Its low work function can bring the program's warning of density in the vacuum, but 7.5 Å more vacuum moved the energies of NH₃, NH₂ and Br by at most 0.001 eV (0.1% of their binding). Vibrations are taken on a rigid slab, so by the reduced mass the stretch of a bond to one of its N, other than H's, can be a quarter or more too low.", "method": "Plane-wave PAW DFT in our DFT code. rev-vdW-DF2 made the structures and vibrations, from starts that learned potentials proposed, and r²SCAN+rVV10, optB88-vdW and RPBE are single points on those structures. optB88-vdW is close kin to rev-vdW-DF2, so their agreement shows little, and RPBE has no dispersion, so it binds large fragments too weakly. A star marks what is adsorbed. Each fragment is alone in its cell on a clean face, where a film that grows is crowded and rough. Energies are electronic, with no zero-point energy unless they say so. The slab is Hf40N40, with its lowest 40 atoms held, in a cell of 1.03 nm² by 22.5 Å, with a dipole correction. Its k-mesh is 2×2 shifted for structures and 3×3 for energies, which are extrapolated from a Gaussian smearing of 0.2 eV. Each energy had a search for lower electronic states. rev-vdW-DF2's also tested for a magnet, and the other methods have spin only where it found one. Wavenumbers are with the slab held still, so by the reduced mass the stretch of a bond to one of its atoms is too low, by up to about half where that atom is much the lighter. Reactants and products are each at their lowest found, and apart, from runs that aren't among those timed here. Atoms count as bonded within 1.22 times the sum of their covalent radii plus 0.1 Å, and hollows of different stacking aren't told apart.", "search": "The learned potential PET-MAD began 18 scans and 40 guesses with the bonds half made, and refined the lowest, which it also tried at 24 other places. Another learned potential climbed from 32 copies of the lowest tops. DFT tried 2 of the lowest paths, and a lower one may exist. Moves between sites and conformers are taken to be faster than the step. One calculator jumped between all these structures, which is the likely cause of any warning on its trajectory's energy.", "known_errors": ["Against 15 barriers of small molecules on Ru, Rh, Ir and NiAl, derived from measurements (three are those of functionals that match molecular beams, one of them RPBE), the mean absolute error was 0.41 eV (46% of the mean size) in rev-vdW-DF2, 0.50 (55%) in r²SCAN+rVV10, 0.35 (39%) in optB88-vdW and 0.16 (18%) in RPBE. On average rev-vdW-DF2 put the 7 from the gas 0.56 eV (77%) too low, the 5 splittings on the surface 0.29 eV (31%) too low and the 3 recombinations 0.28 eV (22%) too high. In rev-vdW-DF2, 29 differences between them of over 0.2 eV (0.87 on average) were 58% off, and 86% had the right sign. So rev-vdW-DF2 missed our pass mark (0.2 eV and 25%, with differences under 50% off and 85% right in sign). RPBE met it. Trends between faces are barely tested. No measured case had a halogen, a precursor or a large ligand, or was on Mo or a silicide.", "A random 162 steps were searched again on PET-MAD alone, about three times as hard and from another seed. In rev-vdW-DF2 its top was over 0.1 eV lower (about 14% of a typical barrier) in 24, and that much higher in 11. Only 10 of the lower ones were converged saddles that lead to the products, and those were at most 0.5 eV lower.", "As a test of the program alone, VASP made r²SCAN+rVV10 single points on the same structures for 1099 steps of smaller fragments without spin. Its barriers differed from our DFT code's by a mean 0.004 eV (0.6% of their mean size), and by at most 0.03."], "outcome": "The top is a saddle that was converged on DFT's forces, with a negative curvature along its mode. DFT relaxations from its two sides gave the structures before and after it. Those could stop at 0.05 eV/Å, so either may be a shelf and no true minimum.", "top_above_the_reactants_eV": {"rev-vdW-DF2": 0.76, "r²SCAN+rVV10": 0.7, "optB88-vdW": 0.65, "RPBE": 0.67, "range": "0.11 eV, 16% of their mean size (0.11 eV without RPBE)"}, "reaction_energy_eV": {"rev-vdW-DF2": -0.85, "r²SCAN+rVV10": -1.12, "optB88-vdW": -1.08, "RPBE": -1.11, "range": "0.27 eV, 26% of their mean size (0.27 eV without RPBE)", "signs": "agree"}, "rates": {"about": "By transition-state theory, at kT/h over the highest in free energy of the top and the two sides, with no tunnelling, diffusion or count of equivalent paths. Where two fragments meet, a constant is per site, and is to be multiplied by both coverages. The adsorbate's atoms vibrate harmonically on a rigid slab, with imaginary modes and those under 50 cm⁻¹ raised to that, which understates the entropy of what is loosely bound.", "°C": [200, 300, 400], "forward": {"rev-vdW-DF2_zero_point_change_to_the_top_eV": -0.19, "rev-vdW-DF2_prefactor_over_the_top_at_300_°C_per_s": "8.6e+12", "log10_rate_constant_per_s": {"rev-vdW-DF2": [6.8, 7.9, 8.7], "r²SCAN+rVV10": [7.5, 8.5, 9.2], "optB88-vdW": [8.0, 8.9, 9.6], "RPBE": [7.8, 8.7, 9.4], "range": [1.2, 1.0, 0.9], "range_without_RPBE": [1.2, 1.0, 0.9]}}, "backward": {"rev-vdW-DF2_zero_point_change_to_the_top_eV": -0.01, "rev-vdW-DF2_prefactor_over_the_top_at_300_°C_per_s": "4.0e+12", "log10_rate_constant_per_s": {"rev-vdW-DF2": [-4.5, -1.5, 0.6], "r²SCAN+rVV10": [-6.7, -3.3, -0.9], "optB88-vdW": [-5.8, -2.6, -0.3], "RPBE": [-6.3, -3.0, -0.6], "range": [2.2, 1.8, 1.5], "range_without_RPBE": [2.2, 1.8, 1.5]}}}, "in_rev-vdW-DF2": {"apart": {"CNH2*": "C to 2 Hf and 1 N; N to 1 Hf", "CNH*": "C to 2 Hf; N to 1 Hf", "H*": "H to 1 Hf"}, "along_the_path": {"before": {"eV_against_the_top_on_the_structures_mesh": -0.1, "parting_N2–H3_Å": 1.07, "bonded": "C to 2 Hf; N to 1 Hf"}, "top": {"eV_against_the_top_on_the_structures_mesh": 0.0, "parting_N2–H3_Å": 1.29, "bonded": "C to 2 Hf; N to 1 Hf; H to 1 Hf"}, "after": {"eV_against_the_top_on_the_structures_mesh": -1.6, "parting_N2–H3_Å": 3.35, "bonded": "C to 2 Hf; N to 1 Hf; H to 1 Hf"}}, "at_the_top": {"bonds_to_the_slab_Å": {"C1–Hf(s)": [2.14, 2.37], "N2–Hf(s)": [2.28], "H3–Hf(s)": [2.31]}, "own_bonds_Å": {"C1–N2": 1.34, "N2–H3": 1.29, "N2–H4": 1.02}, "bader_charge_e": -1.15, "bader_charges_e": {"C1": -0.27, "N2": -1.19, "H3": -0.07, "H4": 0.38}, "work_function_eV": {"clean": 2.87, "with_it": 3.1}, "d_band_centre_of_the_bonded_atoms_when_clean_eV": 1.44, "largest_move_of_a_slab_atom_Å": 0.28, "wavenumbers_cm-1": "972i 209 244 357 423 481 693 899 1000 1262 1381 3370", "structure_Å": "C1 0.00 0.00 1.77; N2 -1.27 0.22 2.14; H3 -1.80 1.37 1.88; H4 -1.58 0.05 3.10; Hf(s) 1.34 0.24 0.12; Hf(s) -1.49 -0.73 0.08; Hf(s) -2.61 2.32 -0.07"}}, "run_times": ["a search for a fragment's poses with the learned potential PET-MAD (84 atoms): 181 s on 16 vCPUs (Intel Xeon).", "a search for a step's saddles with the learned potential PET-MAD (84 atoms): 389 s on 16 vCPUs (AMD EPYC).", "rev-vdW-DF2 search for a saddle and its ends in our DFT code, with the learned potential PET-MAD choosing the steps (84 atoms): 601 s on 16 vCPUs (AMD EPYC).", "rev-vdW-DF2 relaxation of a slab in our DFT code (80 atoms): 41 s on 16 vCPUs (AMD EPYC).", "rev-vdW-DF2 single point on a slab in our DFT code, with a search for lower electronic states, 3 runs (80 to 84 atoms): 29 to 667 s each on 16 vCPUs (AMD EPYC, Intel Xeon).", "r²SCAN+rVV10 single point on a slab in our DFT code, with a search for lower electronic states, 2 runs (80 to 84 atoms): 399 to 626 s each on 16 vCPUs (Intel Xeon).", "optB88-vdW single point on a slab in our DFT code, with a search for lower electronic states, 2 runs (80 to 84 atoms): 104 to 164 s each on 16 vCPUs (AMD EPYC, Intel Xeon).", "RPBE single point on a slab in our DFT code, with a search for lower electronic states, 2 runs (80 to 84 atoms): 51 to 65 s each on 16 vCPUs (AMD EPYC).", "searches for saddles and their ends with a learned potential, and not DFT (84 atoms): 15 s on one shared H100.", "rev-vdW-DF2 force constants of an adsorbate by finite differences in our DFT code (84 atoms): 1,366 s on 16 vCPUs (Intel Xeon)."]}